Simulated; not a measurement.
{"series": "Scattering at TiSi2(001), with one point defect in a cell", "what_changes": "the defect", "about": "These values are gathered from the members' own records, and the series may have further members that aren't given here. A pair of members is compared in the methods that have both. The methods disagree on it if two put it in opposite orders, each by more than any stated margin, and it's otherwise too close to tell if one is within that margin. Signs are counted likewise. A percentage is null where the mean size is within the margin. Agreement between methods doesn't show that they're right.", "quantities": [{"quantity": "drift_lost", "methods_and_checks": ["Plane-wave PAW DFT in the DFT code gave the probabilities with which the face reflects each Bloch state at the Fermi level of a half-infinite crystal into each other one. Boltzmann's equation then gave what that costs a current along the face, with the crystal's own band velocities and one mean free path for all states. Nothing is fitted. Structures were relaxed in r²SCAN (with rVV10 under a sheet), in cells about 1 nm wide, but for steps and ordered layers. A learned potential first relaxed any defects and roughness, and annealed or melted any cover that was laid at random, which may have ordered. All methods share those structures. Faces and their endings were chosen by their geometry, and not by their energies. drift_lost is 0 for a face that keeps every electron's velocity along it, and 1 for a diffuse one, and it passes 1 where electrons are turned back. One minus it is the specularity that gives a thick film the same resistivity under Fuchs' boundary condition on this crystal's own Fermi surface. That isn't the one that the free-electron formula would fit, nor the share that keeps its wavevector. The added resistivity times the thickness is for one such face on a film that is much thicker than the mean free path, and doesn't depend on that path. Both are means over the current's directions in the face, unless one is named. A point defect's cross-section is the rise in drift_lost over the flat bare face's, times the area for each defect. The atoms are frozen. Left out are roughness on scales beyond the cell, any conduction by surface states or by a covering layer itself, collisions while an electron lingers at the face, and a thin film's own quantised bands. This method missed its lab check. The main method differed from 14 measured rises in resistivity of thin single-crystal films, of 6 elemental metals, by a factor of 1.8 on average (all too low), with a guessed roughness or cover and the other face diffuse. In the one magnet it was over fourfold too low. It differed from 12 measured effects of covering or roughening a face by a factor of 2.0 on average, and on differences between one metal's covers did hardly better than predicting none. Nearly all of those measurements are from one laboratory. No compound has a firm check. Earlier calculations of scattering at faces missed too. For adsorbates in eight small cells, a cutoff of 570 eV, a thicker slab and a denser self-consistent mesh each moved drift_lost by at most 1.5%, four times the summed k-points by at most 3% (but one bare face's by 7%), and a deeper and finer relaxation by at most 6%. Cells 1.5 times as wide moved it by at most 3% for four rough faces and by +13% for an oxidised one, and raised four lone adsorbates' cross-sections by 0 to 23%. A smearing of 0.2 eV can itself change a face's reflections. Quantum wave packets, in tight-binding models fitted to DFT, were run on wide unrelaxed films 4 to 10 nm thick, with a lifetime of 15 fs. Their rise over the bulk's resistivity was the following multiple of this model's for the same finite film: 1.07 to 1.4 for rough Cu(111) and Cu(100), 1.4 to 1.6 for rough Rh(111), 1.6 to 2.4 for rough Mo(100), 0.8 to 0.9 for flat Cu(111), 1.2 to 1.3 for flat Rh(111), and 1.6 to 1.9 for flat Mo(100). On flat Cu(100) they gave a rise of 2 to 4%, where this model gives under 0.5%."], "members": [{"member": "flat and bare", "note": "In this cell the flat bare face is reconstructed, with its outermost atoms 0.16 Å rms off the crystal's period. It may differ in another cell or when warm.", "r²SCAN": 0.263, "PBEsol": 0.246, "LAK": 0.267}, {"member": "one adsorbed Al in the cell", "note": "It has one in each 157 Å². In this cell the flat bare face is reconstructed, with its outermost atoms 0.16 Å rms off the crystal's period. It may differ in another cell or when warm.", "r²SCAN": 0.482, "PBEsol": 0.457, "LAK": 0.492}, {"member": "one adsorbed C in the cell", "note": "It has one in each 157 Å². In this cell the flat bare face is reconstructed, with its outermost atoms 0.16 Å rms off the crystal's period. It may differ in another cell or when warm.", "r²SCAN": 0.485, "PBEsol": 0.471, "LAK": 0.491}, {"member": "one adsorbed Cl in the cell", "note": "It has one in each 157 Å². In this cell the flat bare face is reconstructed, with its outermost atoms 0.16 Å rms off the crystal's period. It may differ in another cell or when warm.", "r²SCAN": 0.465, "PBEsol": 0.44, "LAK": 0.479}, {"member": "one adsorbed Co in the cell"}, {"member": "one adsorbed F in the cell", "note": "It has one in each 157 Å². In this cell the flat bare face is reconstructed, with its outermost atoms 0.16 Å rms off the crystal's period. It may differ in another cell or when warm.", "r²SCAN": 0.466, "PBEsol": 0.443, "LAK": 0.479}, {"member": "one adsorbed H in the cell", "note": "It has one in each 157 Å². In this cell the flat bare face is reconstructed, with its outermost atoms 0.16 Å rms off the crystal's period. It may differ in another cell or when warm.", "r²SCAN": 0.385, "PBEsol": 0.363, "LAK": 0.394}, {"member": "one adsorbed N in the cell", "note": "It has one in each 157 Å². In this cell the flat bare face is reconstructed, with its outermost atoms 0.16 Å rms off the crystal's period. It may differ in another cell or when warm.", "r²SCAN": 0.401, "PBEsol": 0.377, "LAK": 0.412}, {"member": "one adsorbed O in the cell", "note": "It has one in each 157 Å². In this cell the flat bare face is reconstructed, with its outermost atoms 0.16 Å rms off the crystal's period. It may differ in another cell or when warm.", "r²SCAN": 0.562, "PBEsol": 0.536, "LAK": 0.573}, {"member": "one adsorbed Ru in the cell", "note": "It has one in each 157 Å². In this cell the flat bare face is reconstructed, with its outermost atoms 0.16 Å rms off the crystal's period. It may differ in another cell or when warm. Even the face's atoms over 4.8 Å from the defect moved by 0.15 Å rms, so its cross-section may include a change of the whole cell's reconstruction, and not be a lone defect's.", "r²SCAN": 0.774, "PBEsol": 0.767, "LAK": 0.782}, {"member": "one adsorbed S in the cell", "note": "It has one in each 157 Å². In this cell the flat bare face is reconstructed, with its outermost atoms 0.16 Å rms off the crystal's period. It may differ in another cell or when warm.", "r²SCAN": 0.547, "PBEsol": 0.534, "LAK": 0.55}, {"member": "one adsorbed Si in the cell", "note": "It has one in each 157 Å². In this cell the flat bare face is reconstructed, with its outermost atoms 0.16 Å rms off the crystal's period. It may differ in another cell or when warm.", "r²SCAN": 0.449, "PBEsol": 0.425, "LAK": 0.459}, {"member": "one adsorbed Ta in the cell", "note": "It has one in each 157 Å². In this cell the flat bare face is reconstructed, with its outermost atoms 0.16 Å rms off the crystal's period. It may differ in another cell or when warm. Even the face's atoms over 4.8 Å from the defect moved by 0.23 Å rms, so its cross-section may include a change of the whole cell's reconstruction, and not be a lone defect's.", "r²SCAN": 0.779, "PBEsol": 0.771, "LAK": 0.782}, {"member": "one adsorbed Ti in the cell", "note": "It has one in each 157 Å². In this cell the flat bare face is reconstructed, with its outermost atoms 0.16 Å rms off the crystal's period. It may differ in another cell or when warm. Even the face's atoms over 4.8 Å from the defect moved by 0.23 Å rms, so its cross-section may include a change of the whole cell's reconstruction, and not be a lone defect's.", "r²SCAN": 0.76, "PBEsol": 0.754, "LAK": 0.767}, {"member": "one of its outermost Si atoms missing from the cell", "note": "It has one in each 157 Å². In this cell the flat bare face is reconstructed, with its outermost atoms 0.16 Å rms off the crystal's period. It may differ in another cell or when warm. Even the face's atoms over 4.8 Å from the defect moved by 0.21 Å rms, so its cross-section may include a change of the whole cell's reconstruction, and not be a lone defect's.", "r²SCAN": 0.466, "PBEsol": 0.45, "LAK": 0.472}, {"member": "one of its outermost Ti atoms missing from the cell", "note": "It has one in each 157 Å². In this cell the flat bare face is reconstructed, with its outermost atoms 0.16 Å rms off the crystal's period. It may differ in another cell or when warm.", "r²SCAN": 0.709, "PBEsol": 0.703, "LAK": 0.713}]}]}